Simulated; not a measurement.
{"formula": "Sc2Pt2Ga3Sn", "space_group": "Cm", "property": "Mössbauer parameters", "of": {"nucleus": "119Sn"}, "method": {"name": "r²SCAN", "program": "dft", "known_error": "In our tests its isomer shifts missed 27 measured ones by 0.12 mm/s on average, and its splittings were typically a quarter off, and too large for tin(II)."}, "notes": ["The parameters are for atoms at rest. Velocities are for the γ ray of 23.87 keV. The splitting has the sign of eQVzz, for the excited level's tabulated quadrupole moment Q of −132 mb (Stone, IAEA, INDC(NDS)-0833, 2021).", "The isomer shift is against CaSnO₃ or SnO₂, from the density at the nucleus by a straight line that is fitted to the measured shifts of 27 sites. How well it ranks similar crystals hasn't been tested.", "Spin–orbit coupling is left out, which can move the gradients at and beside Pt and Sn. In our tests it moved some heavy elements' by next to nothing, and Bi's in Bi₂Se₃ by over half.", "The remaining notes are on the crystal's structure and ground state.", "r²SCAN puts grey tin, the reference for Sn, about 0.1 eV per atom too far below white tin, the metal (against the real difference in Mehl et al., arXiv:2010.07168). So a metal's formation energy can be about 0.1 eV too high for each Sn atom, as our fit to measured intermetallics also finds, with a wide scatter. That changes its energy above the hull only where elemental Sn is a competing phase."], "values": {"sites": {"Sn": {"isomer_shift_mm_per_s": 1.6, "quadrupole_splitting_mm_per_s": -0.38, "Vzz_1e21_V_per_m2": 4.38, "asymmetry": 0.5, "Vzz_axis": "towards a neighbouring Ga"}}}, "structure": {"cell": {"a": 9.916, "b": 4.266, "c": 6.73, "beta": 90.77}, "sites": [["Sc", "2a", 0, 0, 0], ["Sc", "2a", 0.164, 0, 0.5336], ["Pt", "2a", 0.28, 0, 0.0162], ["Pt", "2a", 0.8722, 0, 0.5379], ["Ga", "2a", 0.4499, 0, 0.7324], ["Ga", "2a", 0.7058, 0, 0.8251], ["Ga", "2a", 0.7228, 0, 0.2234], ["Sn", "2a", 0.4584, 0, 0.3185]], "relaxed_in": "r²SCAN", "starting_structure": "a calculated one from the Open Quantum Materials Database"}, "ground_state": {"method": "r²SCAN", "program": "dft", "energy_above_hull_meV_per_atom": 39, "magnetic_order": "none"}, "notes_on_the_results": {"notes": ["By Löwdin's projections, Sn's valence shell holds 1.28 s and 2.90 p electrons, of which the p orbital along the axis of Vzz holds 0.90 electrons, and the two across it 1.00 each on average. These counts move charge from anions to cations, so they compare only between sites with like neighbours, and to about 0.03 electron. In our tests an imbalance of under 0.2 electron followed the gradient poorly. In a few test crystals an s electron was worth about +3.6 mm/s of shift, and a p electron −0.4."]}, "run_times": {"this_property": ["r²SCAN single point with electric field gradients, 2 runs (8 atoms): 33 s (1,350 k-points) and 76 s (2,916 k-points) on 16 vCPUs (AMD EPYC).", "r²SCAN single point (8 atoms, 600 k-points): 29 s on 16 vCPUs (AMD EPYC).", "Together these used 37 vCPU-minutes."]}}